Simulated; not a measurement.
{"formula": "La2IrAgZn4", "space_group": "Amm2", "property": "orbital make-up of the electronic states", "method": {"name": "r²SCAN, with Löwdin's projections of the states", "program": "our DFT code", "known_error": "In our tests on 61 crystals, our DFT code and VASP agreed within 0.05 eV on a centre and 1 point on a share nine times in ten, but another choice of orbitals often changes a share by 10 to 60% of itself, and typically moves a centre by 0.1 eV, or by 0.3 for an early metal's d and 0.7 for a metal's p."}, "notes": ["Our DFT code projects the states on free atoms' orbitals, made orthogonal by Löwdin's method, and our own script averages over energy, so counts and shares are approximate.", "A shell's centre is the mean energy of the middle 80% of its filled states, over all its element's atoms, and its marks are the means around their 10% and 90% points. Its count includes its share of the bonds, so a formally empty shell has one too.", "In our tests against measurement (in arXiv:1505.05245 and arXiv:2007.11150), r²SCAN put the d states of Zn and Cd 1.6 to 3.2 eV too high.", "Energies are from the Fermi level, and states are counted down to −12 eV, or −17 for La 5d and Zn 3d. A shell may have gaps between its marks, so its centre is a mean and needn't be a level. Weight in a distant band can pull a mark far out, and the centre too.", "Densities of states are of both spins, and are converged to about 5%, except beside narrow peaks and in dips. Those at the Fermi level are averaged over about 0.1 eV, so beside a steep edge they take in its tail.", "The d shell of La is wide enough to take in part of the neighbours' states, so its weight in the filled states and at the Fermi level can be too high.", "The f shell of La is empty in the free atom, so its count is mixed in from other states, and its weight in the filled states and at the Fermi level depends much on the projection.", "These states are calculated without spin–orbit coupling, which would split Ir 5d."], "caution": "Some of these results are doubtful; see the notes after them.", "structure": {"cell": {"a": 7.159, "b": 4.466, "c": 10.029}, "sites": [["La", "2a", 0, 0, 0], ["La", "2b", 0.5, 0, 0.1506], ["Ir", "2a", 0, 0, 0.2771], ["Ag", "2b", 0.5, 0, 0.8593], ["Zn", "4c", 0.1844, 0, 0.7096], ["Zn", "4c", 0.3045, 0, 0.4321]], "relaxed_in": "r²SCAN", "starting_structure": "a calculated one from the Open Quantum Materials Database"}, "values": {"filled_shells": {"La 5d": {"electrons_per_atom": 2.7, "centre_eV": -2.43, "lower_mark_eV": -6.1, "upper_mark_eV": -0.3}, "La 4f": {"electrons_per_atom": 0.2, "centre_eV": -1.61, "lower_mark_eV": -5.0, "upper_mark_eV": -0.2}, "Ir 5d": {"electrons_per_atom": 8.3, "centre_eV": -2.34, "lower_mark_eV": -4.1, "upper_mark_eV": -1.1}, "Ag 4d": {"electrons_per_atom": 9.7, "centre_eV": -5.63, "lower_mark_eV": -6.7, "upper_mark_eV": -4.8}, "Zn 3d": {"electrons_per_atom": 10.0, "centre_eV": -7.31, "lower_mark_eV": -7.6, "upper_mark_eV": -6.9}}, "states_at_the_fermi_level_per_eV_per_atom": 0.49, "mean_states_per_eV_per_atom_in_ranges_from_the_fermi_level": {"−1.5 to 0 eV": 0.51, "−0.3 to 0 eV": 0.56, "0 to 0.3 eV": 0.47, "0 to 1.5 eV": 0.51}, "shares_at_the_fermi_level_percent": {"La 5d": 42, "Ir 5d": 10, "La 4f": 6, "Zn 3d": 1, "Ag 4d": 1, "the rest": 40}, "states_at_the_fermi_level_per_eV_per_atom_of_its_element": {"La 5d": 0.82, "La 4f": 0.12, "Ir 5d": 0.41, "Ag 4d": 0.037, "Zn 3d": 0.009}}, "ground_state": {"method": "r²SCAN", "program": "our DFT code", "energy_above_hull_meV_per_atom": 44, "magnetic_order": "none"}, "notes_on_the_results": {"notes": ["Within 1.5 eV of the Fermi level the density of states, per eV and atom and averaged over about 0.1 eV, is highest (0.82) at +0.95 eV. It stays above half of that from −1.43 to +1.18 eV. Within 1.5 eV of the Fermi level it is lowest (0.24) at +1.35 eV.", "The rest of the states lies in shells that aren't named, such as most elements' outer s, or in no orbital, as between the atoms. At the Fermi level it is so large that the named shells are a poor description. Most metals' empty p shells aren't projected on, so their neighbours' counts and shares take in part of that weight."]}, "run_times": {"this_property": ["Our DFT code, r²SCAN single point with density of states (8 atoms, 405 k-points, 2,304-point k-mesh for the density of states): 53 s on 16 vCPUs (AMD EPYC)."]}}